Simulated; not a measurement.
{"formula": "AgNiCrF6", "space_group": "P-31c", "property": "orbital make-up of the electronic states", "method": {"name": "r²SCAN+U (U = 2.4 eV on Ni and 1 eV on Cr), with Löwdin's projections of the states", "program": "our DFT code", "known_error": "In our tests on eleven compounds of Cr to Ni, VASP's U, which acts on other orbitals than our DFT code's, gave the d states 1 to 9 points more of the valence edge, in one made the lowest empty state another band's, and moved the d states' centre up by up to 0.4 eV and the anion's p down by up to 0.6 in the five where those were compared, while another choice of orbitals often changes a share by 10 to 60% of itself."}, "notes": ["Our DFT code projects the states on free atoms' orbitals, made orthogonal by Löwdin's method, and our own script averages over energy, so counts and shares are approximate.", "A shell's centre is the mean energy of the middle 80% of its filled states, over all its element's atoms, and its marks are the means around their 10% and 90% points. Its count includes its share of the bonds, so a formally empty shell has one too.", "What a shell has below the lowest energy that is counted, as in the 2s bands of N, O and F, is left out, so its count can be short.", "Energies are from the valence-band top, and states are counted down to −12 eV. A shell may have gaps between its marks, so its centre is a mean and needn't be a level. Weight in a distant band can pull a mark far out, and the centre too.", "The U lowers the filled states of the shell that it acts on and raises the empty ones, so these figures depend on its size.", "The shares of the highest filled and the lowest empty state are means over any states that are degenerate with them. Those within 0.3 eV can differ, since a flatter band nearby can outweigh that state.", "The rest of the states lies in shells that aren't named, such as most elements' outer s, or in no orbital, as between the atoms. Most metals' empty p shells aren't projected on, so their neighbours' counts and shares take in part of that weight.", "The remaining notes are on the crystal's structure and ground state.", "In our tests on five chlorides and bromides, the gap in r²SCAN with a U was up to 1.5 eV too narrow. We have tested no fluoride, whose gap may be several eV too narrow.", "r²SCAN+U can choose the wrong magnetic order, or give one to a crystal that really has none."], "caution": "The crystal's structure or ground state is in some doubt; see the notes after the results.", "structure": {"cell": {"a": 5.212, "c": 10.395}, "sites": [["Ag", "2b", 0, 0, 0], ["Ni", "2c", "1/3", "2/3", 0.25], ["Cr", "2d", "2/3", "1/3", 0.25], ["F", "12i", 0.0134, 0.3723, 0.6485]], "relaxed_in": "r²SCAN+U (U = 2.4 eV on Ni and 1 eV on Cr)", "starting_structure": "a calculated one from the Alexandria database"}, "values": {"filled_shells": {"Ag 4d": {"electrons_per_atom": 10.0, "centre_eV": -0.62, "lower_mark_eV": -1.8, "upper_mark_eV": -0.1}, "Ni 3d": {"electrons_per_atom": 8.1, "centre_eV": -3.11, "lower_mark_eV": -6.2, "upper_mark_eV": -1.9}, "Cr 3d": {"electrons_per_atom": 3.9, "centre_eV": -2.77, "lower_mark_eV": -6.1, "upper_mark_eV": -0.8}, "F 2p": {"electrons_per_atom": 5.7, "centre_eV": -4.61, "lower_mark_eV": -6.1, "upper_mark_eV": -2.7}}, "shares_within_0.3_eV_of_the_valence_band_top_percent": {"Ag 4d": 82, "F 2p": 12, "Cr 3d": 3, "Ni 3d": 1, "the rest": 1}, "shares_within_0.3_eV_of_the_conduction_band_bottom_percent": {"Cr 3d": 61, "Ni 3d": 14, "F 2p": 13, "the rest": 12}, "shares_of_the_highest_filled_state_percent": {"Ag 4d": 72, "F 2p": 18, "Cr 3d": 7, "Ni 3d": 1, "the rest": 1}, "shares_of_the_lowest_empty_state_percent": {"Cr 3d": 54, "Ni 3d": 22, "F 2p": 8, "the rest": 15}, "other_spins_edge_below_the_valence_band_top_eV": 0.07, "other_spins_edge_above_the_conduction_band_bottom_eV": 0.43, "top_and_bottom_have_opposite_spins": false}, "ground_state": {"method": "r²SCAN+U", "program": "our DFT code", "energy_above_hull_meV_per_atom": 27, "magnetic_order": "ferrimagnetic", "kind_of_order_is_decided_in_this_method": false}, "notes_on_the_results": {"notes": ["The remaining notes are on the crystal's structure and ground state.", "The magnetic order is undecided, since the lowest states are too close to rank with confidence.", "The gap depends on the order: in r²SCAN+U and on the same k-points, another state, with opposed spins and no net moment, has a gap that is 0.16 eV wider."]}, "run_times": {"this_property": ["Our DFT code, r²SCAN+U single point with density of states (18 atoms, 108 k-points, 864-point k-mesh for the density of states, spin-polarised): 34 s on 16 vCPUs (AMD EPYC)."]}}